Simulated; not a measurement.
{"formula": "Y2Co2In2C", "space_group": "C2/m", "property": "orbital make-up of the electronic states", "method": {"name": "r²SCAN, with Löwdin's projections of the states", "program": "our DFT code", "known_error": "In our tests on 61 crystals, our DFT code and VASP agreed within 0.05 eV on a centre and 1 point on a share nine times in ten, but another choice of orbitals often changes a share by 10 to 60% of itself, and typically moves a centre by 0.1 eV, or by 0.3 for an early metal's d and 0.7 for a metal's p."}, "notes": ["Our DFT code projects the states on free atoms' orbitals, made orthogonal by Löwdin's method, and our own script averages over energy, so counts and shares are approximate.", "A shell's centre is the mean energy of the middle 80% of its filled states, over all its element's atoms, and its marks are the means around their 10% and 90% points. Its count includes its share of the bonds, so a formally empty shell has one too.", "Energies are from the Fermi level, and states are counted down to −12 eV, or −17 for Y 4d, In 5s, In 5p and C 2p. A shell may have gaps between its marks, so its centre is a mean and needn't be a level. Weight in a distant band can pull a mark far out, and the centre too.", "Densities of states are of both spins, and are converged to about 5%, except beside narrow peaks and in dips. Those at the Fermi level are averaged over about 0.1 eV, so beside a steep edge they take in its tail.", "The rest of the states lies in shells that aren't named, such as most elements' outer s, or in no orbital, as between the atoms. Most metals' empty p shells aren't projected on, so their neighbours' counts and shares take in part of that weight.", "The d shell of Y is wide enough to take in part of the neighbours' states, so its weight in the filled states and at the Fermi level can be too high.", "These states are calculated without spin–orbit coupling, which would split In 5p.", "The remaining notes are on the crystal's structure and ground state.", "r²SCAN puts the magnetic metals Cr, Fe and Co too low in energy beside many of their compounds, so one that has been made can seem unstable, most of all where that element is among its competing phases.", "r²SCAN can give a metal moments that are too large, or that the real one lacks, and can choose the wrong order."], "caution": "The crystal's structure or ground state is in some doubt; see the notes after the results.", "structure": {"cell": {"a": 11.47, "b": 3.984, "c": 7.389, "beta": 128.19}, "sites": [["Y", "4i", 0.4542, 0, 0.7369], ["Co", "4i", 0.1769, 0, 0.0679], ["In", "4i", 0.1609, 0, 0.6977], ["C", "2a", 0, 0, 0]], "relaxed_in": "r²SCAN", "starting_structure": "a calculated one from the Alexandria database"}, "values": {"filled_shells": {"Y 4d": {"electrons_per_atom": 2.0, "centre_eV": -2.46, "lower_mark_eV": null, "upper_mark_eV": -0.4}, "Co 3d": {"electrons_per_atom": 7.8, "centre_eV": -2.24, "lower_mark_eV": -4.4, "upper_mark_eV": -0.8}, "In 5s": {"electrons_per_atom": 1.2, "centre_eV": -6.05, "lower_mark_eV": -7.7, "upper_mark_eV": -2.7}, "In 5p": {"electrons_per_atom": 2.4, "centre_eV": -2.36, "lower_mark_eV": -5.5, "upper_mark_eV": -0.7}, "C 2p": {"electrons_per_atom": 3.3, "centre_eV": -3.98, "lower_mark_eV": -5.1, "upper_mark_eV": -1.5}}, "states_at_the_fermi_level_per_eV_per_atom": 0.46, "mean_states_per_eV_per_atom_in_ranges_from_the_fermi_level": {"−1.5 to 0 eV": 0.78, "−0.3 to 0 eV": 0.49, "0 to 0.3 eV": 0.49, "0 to 1.5 eV": 0.63}, "shares_at_the_fermi_level_percent": {"Co 3d": 38, "Y 4d": 32, "In 5p": 19, "C 2p": 5, "In 5s": 2, "the rest": 5}, "states_at_the_fermi_level_per_eV_per_atom_of_its_element": {"Y 4d": 0.53, "Co 3d": 0.61, "In 5s": 0.027, "In 5p": 0.31, "C 2p": 0.15}}, "ground_state": {"method": "r²SCAN", "program": "our DFT code", "energy_above_hull_meV_per_atom": 114, "magnetic_order": "antiferromagnetic"}, "notes_on_the_results": {"notes": ["Part of Y 4d lies far down, among the s bands, which pull its lower mark down to −7.3 eV, so that isn't given as a value.", "Within 1.5 eV of the Fermi level the density of states, per eV and atom and averaged over about 0.1 eV, is highest (1.12) at −1.35 eV. Within 1.5 eV of the Fermi level it is lowest (0.46) at the Fermi level.", "The remaining notes are on the crystal's structure and ground state.", "In its magnetic order, a distortion strains the crystal by up to 0.5% and shifts atoms by up to 0.03 Å, which is averaged out in the structure that is given."]}, "run_times": {"this_property": ["Our DFT code, r²SCAN single point with density of states (14 atoms, 210 k-points, 1,296-point k-mesh for the density of states, spin-polarised): 6.2 min on 16 vCPUs (AMD EPYC)."]}}